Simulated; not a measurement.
{"formula": "Zr5Ge2Si2", "space_group": "Cmce", "property": "optical response and colour of a metal", "method": {"name": "r²SCAN", "program": "dft", "known_error": "In our tests on 21 metals, its reflectance near 633 nm missed the measured one by 4 percentage points in the median, but by 19 to 28 in copper, TiN and AuAl₂, and in an earlier test by 38 in VN."}, "notes": ["The spectrum is that of independent particles, without local fields or spin–orbit coupling. The free electrons' damping isn't calculated, but taken as 0.1 eV. The transitions between bands are smeared by 0.1 eV, and their lifetimes, which would smooth peaks and dips, are left out.", "A reflectance is a flat surface's at normal incidence, and the colour is that of its mirror reflection in daylight. They and ε are means over polarisations. The film is free-standing and has that mean ε, and the sunlight is AM1.5G. The sphere is far smaller than the wavelength, and a value for a range is a mean over photon energy.", "The lowest plasmon is taken as the first energy at which ε₁ rises through zero with an ε₂ under 2, or under 5 if that zero is sharp. The strongest peak of energy loss can lie far higher. Over 8 eV ε₁ often grazes zero, so the plasmon can be many eV wide, and another zero could have counted. Its energy hasn't been tested against measurement."], "values": {"unscreened_plasma_energy_of_free_electrons_eV": 2.64, "least_unscreened_plasma_energy_over_polarisations_eV": 2.33, "polarisation_of_plasmon_and_onset": "along b", "lowest_plasmon_eV": 17.43, "interband_onset_eV": null, "reflectance_percent": {"450 nm": 44, "550 nm": 46, "633 nm": 48, "650 nm": 49}, "permittivity_at_633_nm": {"ε1": 3.3, "ε2": 17}, "interband_ε2": {"0.5 eV": 55, "0.75 eV": 31, "1 eV": 29, "1.25 eV": 26, "1.5 eV": 22, "2 eV": 17, "3 eV": 14, "5 eV": 10}, "colour_CIELAB": {"L*": 74, "a*": 1, "b*": 2, "C*": 2}, "sunlight_absorbed_by_an_opaque_piece_percent": 48, "daylight_through_a_10_nm_film_percent": 28, "width_of_hyperbolic_range_eV": 0.0, "absorption_of_a_small_sphere_in_water_um2_per_um3": {"400 to 700 nm": 14, "700 to 1350 nm": 5.7}, "mean_interband_ε2_from_800_to_2500_nm": 30}, "structure": {"cell": {"a": 13.677, "b": 7.143, "c": 7.101}, "sites": [["Zr", "4a", 0, 0, 0], ["Zr", "16g", 0.1338, 0.1707, 0.3312], ["Ge", "8d", 0.2061, 0, 0], ["Si", "8f", 0, 0.1236, 0.6234]], "relaxed_in": "r²SCAN", "starting_structure": "a calculated one from the Alexandria database"}, "ground_state": {"method": "r²SCAN", "program": "dft", "energy_above_hull_meV_per_atom": 25, "magnetic_order": "none"}, "notes_on_the_results": {"notes": ["The free electrons' plasma energy is 2.64 eV (2.3 along a, 2.9 along b and 2.6 along c). The plasmon is given for light polarised along b, where the crystal conducts best. That polarisation's ε₁ first rises through zero at 0.75 eV, but with an ε₂ of 32 that is too damped to count as a plasmon. The lowest zero that is sharp, or has little loss, is the plasmon at 17.43 eV.", "For light polarised along b, the ε₂ of the transitions between bands is already over 1 at 0.3 eV, the lowest energy that is looked at, so no onset is given. A clear window, in which it stays under 1 just above the plasmon, is looked for only where the plasmon lies under 5 eV.", "At 633 nm, depending on the polarisation, it reflects 43% along a, 51% along b and 50% along c, a contrast of 8 points.", "The absorption of a small sphere of it in water has no strong, clear peak between 0.5 and 5 eV, but rises to 45 μm² per μm³ by 5 eV. The sphere's plasmon needs ε₁ near −3.5 and a small ε₂.", "From 5.25 eV to 5.98 eV, ε₁ is negative for one polarisation and positive for another, and that is the widest of several such stretches. But to count as hyperbolic it has to be larger in size than ε₂ in both, and no such range is 0.05 eV wide. Within that stretch it comes nearest at 5.73 eV, where ε is −1.5 + 11i along a, 1.2 + 9.3i along b and −0.15 + 10i along c."]}, "run_times": {"this_property": ["r²SCAN single point with independent-particle optics (18 atoms, 200 k-points, 100-point k-mesh for the optics, 248 bands, k·p interpolation between the k-points): 61 s on 16 vCPUs (AMD EPYC)."]}}